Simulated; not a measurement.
{"material": "amorphous Sn₄₄In₂₁Ga₁₈Al₁₇ oxide", "family": "amorphous oxide semiconductors", "design": {"base": "Sn", "second": "In", "second_percent": 21, "third": "Al", "third_percent": 17, "fourth": "Ga", "fourth_percent": 18}, "nominal_atomic_percent": {"Al": 6.25, "Ga": 6.62, "In": 7.72, "O": 63.24, "Sn": 16.18}, "method": "One cell of this glass, which learned potentials quenched from the melt and DFT then relaxed. One cell's values scatter about the glass's. Springs kept the hot anions from pairing. So fast a quench leaves more disorder than a real glass has, and the composition may really crystallise or unmix. VASP then calculated the cells in r²SCAN+rVV10 at one k-point, without spin. A cell counts as relaxed if no force is over 0.15 eV/Å. A learned potential proposes how the ions follow a strain or a field, and directions in which it slides are pinned. That can leave one cell's modulus a fifth too high. The moduli are Voigt's averages, an upper bound. Neighbours are counted within 1.32 times the cation's usual distance to its three nearest anions, and their means are over the cations. The mean bond length averages each kind of bond's median. The formation energy is from the elements' crystals and molecules, whose runs had their own cutoff and k-meshes, with no correction. The electrons' responses are plain r²SCAN's. ε∞ is from our DFT code, by perturbation theory on a 3×3×3 mesh, with the cells as VASP had relaxed them. The ions' part of κ is VASP's, with Born charges from a finite field at one k-point. The spectrum is VASP's, of independent electrons on a 3×3×3 mesh, with the empty bands raised by HSE06's shift. Tauc's line is fitted where α is 30,000 to 200,000 per cm, and no gap is given where it ends well below the cells' lowest transitions. The index is at 633 nm, from our DFT code's ε∞, with that spectrum's dispersion.", "check_against_measurements": {"summary": "Against measurements on dense films and bulk glasses of oxides and oxynitrides, this method's mean error, and its root-mean-square error in a change, were: density 1% low and 5% (45 cases); Young's modulus 18% low and 21% (29 cases); index 1% high and 3% (34 cases); dielectric constant κ 3% low and 37% (76 cases); Tauc gap 13% low and 23% (31 cases, and 1 with no value). Over amorphous materials of all sorts, they were 1% high and 2% for 50 bond lengths, and 1% high and 13% for 53 coordination numbers. No formation energy or thermal conductivity was compared. Those cases had ε∞ from VASP's finite field at one k-point, so the index and κ with our DFT code's ε∞ haven't been compared with measurements.", "properties": {"density": {"bar": "met", "least_change_taken_as_resolved": "12%"}, "Young's modulus": {"bar": "missed, with an error in a change of 21% (23% among films), against a bar of 11% and 64% for predicting no change", "least_change_taken_as_resolved": "26%"}, "refractive index": {"bar": "missed, with an error in a change of 4.1% among films, against a bar of 3.5% and 19% for predicting no change", "least_change_taken_as_resolved": "7%"}, "dielectric constant κ": {"bar": "missed, with an error in a change of 37% (45% among films), against a bar of 15% and 90% for predicting no change", "least_change_taken_as_resolved": "57%"}, "mean bond length": {"bar": "missed, with an error in a change of 2.7% among films, against a bar of 2% and 22% for predicting no change", "least_change_taken_as_resolved": "4%"}, "mean coordination number": {"bar": "missed, with an error in a change of 13% (15% among films), against a bar of 10% and 69% for predicting no change", "least_change_taken_as_resolved": "17%"}}}, "atoms_in_the_cell": {"Al": 6, "Ga": 6, "In": 8, "O": 62, "Sn": 16}, "density_g_per_cm3": 5.799, "youngs_modulus_gpa": 124.374, "mean_coordination": 5.306, "mean_bond_length_angstrom": 2.03, "formation_energy_ev_per_atom": -2.006, "static_dielectric_constant": 11.397, "refractive_index": 2.003, "tauc_gap_ev": 2.666, "bulk_modulus_gpa": 93.766, "shear_modulus_gpa": 48.624, "electronic_dielectric_constant": 3.855, "hse06_gap_between_levels_at_gamma_ev": 2.565, "failures": [], "structure_from_the_learned_potential": {"cubic_cell_side_angstrom": 10.806, "positions_angstrom": {"Al": [[6.977, 1.709, 10.058], [2.914, 9.88, 10.528], [3.598, 9.228, 7.576], [9.839, 10.24, 3.842], [8.678, 0.038, 1.039], [3.676, 5.016, 3.29]], "Ga": [[2.331, 3.193, 7.155], [3.776, 1.407, 9.464], [3.324, 4.856, 9.34], [10.628, 4.393, 7.733], [10.094, 7.909, 1.392], [8.622, 8.479, 8.312]], "In": [[1.955, 6.235, 6.315], [6.097, 6.7, 8.222], [6.024, 9.602, 9.766], [8.516, 2.624, 2.272], [9.066, 6.368, 5.525], [4.033, 7.024, 0.679], [8.474, 0.805, 6.954], [5.214, 1.226, 6.863]], "O": [[4.359, 8.975, 0.093], [8.812, 10.321, 8.579], [1.063, 3.051, 0.811], [3.72, 2.242, 7.866], [9.46, 4.346, 1.371], [3.763, 10.488, 6.275], [6.14, 3.29, 9.413], [6.666, 10.562, 6.649], [0.726, 0.918, 9.489], [4.849, 2.415, 5.109], [0.563, 6.386, 2.198], [4.051, 5.163, 1.564], [7.003, 2.612, 0.809], [0.262, 6.948, 5.129], [0.429, 0.471, 4.35], [9.544, 1.539, 0.654], [3.228, 0.91, 3.164], [2.409, 7.911, 7.629], [3.093, 0.745, 0.33], [2.075, 1.951, 5.723], [2.353, 6.156, 10.26], [7.368, 8.052, 9.559], [1.114, 3.341, 8.611], [9.666, 9.526, 0.472], [4.924, 5.74, 9.865], [7.054, 2.419, 3.742], [8.494, 7.046, 1.598], [7.955, 7.7, 4.15], [4.727, 2.668, 1.979], [5.627, 10.268, 3.695], [7.676, 5.611, 9.142], [2.911, 8.116, 2.24], [10.309, 6.911, 10.58], [5.583, 0.816, 9.158], [5.533, 7.544, 2.302], [7.895, 7.706, 6.815], [8.875, 10.066, 5.315], [3.639, 3.245, 10.43], [10.063, 2.018, 6.734], [9.733, 4.278, 9.527], [10.663, 8.874, 2.95], [5.327, 8.064, 5.241], [10.292, 3.173, 3.477], [2.819, 6.251, 4.295], [7.051, 2.517, 6.624], [7.942, 5.043, 4.225], [6.885, 5.267, 1.168], [6.304, 5.017, 6.886], [5.123, 8.524, 8.098], [9.051, 4.643, 6.803], [3.198, 10.392, 8.873], [3.157, 4.879, 7.502], [7.2, 0.099, 0.143], [8.39, 2.098, 8.939], [10.497, 8.509, 8.366], [1.407, 8.978, 10.421], [2.512, 9.024, 4.567], [2.292, 3.81, 3.012], [0.447, 6.088, 7.804], [8.758, 0.274, 2.751], [5.336, 5.04, 3.899], [0.959, 4.161, 6.055]], "Sn": [[7.606, 3.88, 8.103], [1.376, 7.615, 3.568], [4.394, 8.595, 3.589], [7.065, 9.061, 5.373], [2.404, 0.192, 4.873], [0.468, 4.416, 2.202], [7.019, 6.352, 2.913], [0.225, 2.466, 5.143], [6.427, 3.891, 5.143], [10.527, 2.531, 10.026], [5.505, 4.027, 0.436], [8.674, 5.676, 0.047], [1.071, 7.272, 9.234], [2.812, 2.338, 1.538], [5.313, 1.409, 3.425], [10.592, 10.074, 9.594]]}}, "structure_relaxed_by_dft": {"cubic_cell_side_angstrom": 10.792, "positions_angstrom": {"Al": [[6.969, 1.699, 10.048], [2.909, 9.862, 10.526], [3.597, 9.22, 7.57], [9.829, 10.228, 3.848], [8.666, 0.044, 1.055], [3.679, 5.012, 3.283]], "Ga": [[2.347, 3.204, 7.13], [3.76, 1.407, 9.456], [3.28, 4.826, 9.331], [10.615, 4.39, 7.729], [10.088, 7.899, 1.392], [8.613, 8.44, 8.319]], "In": [[1.956, 6.238, 6.301], [6.066, 6.673, 8.207], [6.035, 9.581, 9.763], [8.508, 2.647, 2.267], [9.059, 6.355, 5.521], [4.028, 7.013, 0.669], [8.468, 0.793, 6.957], [5.215, 1.227, 6.861]], "O": [[4.36, 8.965, 0.093], [8.772, 10.293, 8.586], [1.06, 3.049, 0.812], [3.728, 2.251, 7.853], [9.453, 4.361, 1.36], [3.756, 10.478, 6.274], [6.131, 3.276, 9.398], [6.651, 10.539, 6.644], [0.707, 0.925, 9.409], [4.839, 2.414, 5.095], [0.562, 6.392, 2.19], [4.043, 5.153, 1.558], [6.997, 2.609, 0.809], [0.263, 6.932, 5.111], [0.427, 0.473, 4.356], [9.545, 1.538, 0.655], [3.216, 0.906, 3.161], [2.407, 7.904, 7.624], [3.05, 0.737, 0.343], [2.078, 1.949, 5.716], [2.328, 6.144, 10.257], [7.363, 8.01, 9.582], [1.159, 3.37, 8.625], [9.658, 9.521, 0.485], [4.901, 5.72, 9.847], [7.055, 2.416, 3.737], [8.481, 7.042, 1.601], [7.95, 7.693, 4.143], [4.72, 2.656, 1.968], [5.624, 10.247, 3.67], [7.656, 5.594, 9.114], [2.902, 8.12, 2.226], [10.282, 6.912, 10.545], [5.576, 0.808, 9.155], [5.524, 7.523, 2.298], [7.87, 7.68, 6.814], [8.878, 10.046, 5.328], [3.622, 3.227, 10.422], [10.049, 2.028, 6.732], [9.719, 4.272, 9.513], [10.659, 8.875, 2.952], [5.321, 8.039, 5.23], [10.286, 3.183, 3.473], [2.826, 6.249, 4.28], [7.051, 2.503, 6.604], [7.948, 5.024, 4.206], [6.876, 5.26, 1.156], [6.286, 5.004, 6.86], [5.121, 8.51, 8.094], [9.035, 4.634, 6.787], [3.187, 10.38, 8.867], [3.171, 4.897, 7.479], [7.187, 0.099, 0.163], [8.384, 2.084, 8.929], [10.497, 8.516, 8.334], [1.396, 8.972, 10.416], [2.509, 9.01, 4.576], [2.29, 3.806, 3.014], [0.439, 6.094, 7.783], [8.746, 0.278, 2.765], [5.339, 5.025, 3.885], [0.954, 4.167, 6.041]], "Sn": [[7.593, 3.863, 8.087], [1.38, 7.618, 3.564], [4.388, 8.578, 3.581], [7.06, 9.04, 5.375], [2.401, 0.191, 4.87], [0.472, 4.422, 2.193], [7.016, 6.34, 2.906], [0.229, 2.467, 5.139], [6.429, 3.882, 5.13], [10.525, 2.532, 10.01], [5.496, 4.021, 0.427], [8.649, 5.688, 0.034], [1.068, 7.271, 9.216], [2.804, 2.328, 1.549], [5.316, 1.407, 3.414], [10.566, 10.065, 9.587]]}}, "run_times": ["r²SCAN response to a field in our DFT code, 4 runs (98 to 103 atoms): 31 to 36 s each on one H100."]}